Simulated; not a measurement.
{"formula": "SrZnIrO5", "space_group": "C2/c", "property": "magnetic ordering temperature, exchange couplings and magnons", "method": {"name": "r²SCAN linear response, with a classical Monte Carlo", "program": "The DFT code and UppASD 6.0.2"}, "notes": ["The spins are turned slightly, with all the electrons free to relax, and the energy is mapped on E = −Σ J e·e over pairs of unit vectors, so a positive J favours parallel spins.", "The magnons are from linear spin-wave theory without anisotropy.", "The Curie–Weiss temperature is much rougher than an ordering temperature, and can have the wrong sign where couplings compete.", "A coupling's neighbours are the number of such pairs that an atom of its first site has, on average.", "With the same couplings, quantum spins S would have mean-field and Curie–Weiss temperatures (S + 1)/S times as large as these classical ones.", "An element's sites are numbered as they come in the structure.", "The values leave out spin–orbit coupling.", "The remaining notes are on the crystal's structure and ground state.", "With spin–orbit coupling a gap in r²SCAN is usually too narrow, so it needn't be nearer the real one than the gap without.", "The magnetic orders were compared without spin–orbit coupling, which is strong on Ir, and can change which is lowest.", "r²SCAN can choose the wrong magnetic order, or give one to a crystal that really has none."], "caution": "Some of these results are doubtful; see the notes after them.", "structure": {"cell": {"a": 6.605, "b": 9.383, "c": 7.229, "beta": 111.18}, "sites": [["Sr", "4e", 0, 0.3392, 0.25], ["Zn", "4e", 0, 0.6876, 0.25], ["Ir", "4a", 0, 0, 0], ["O", "4e", 0, 0.069, 0.25], ["O", "8f", 0.1, 0.1883, 0.5923], ["O", "8f", 0.2021, 0.4419, 0.9364]], "relaxed_in": "r²SCAN", "starting_structure": "a calculated one from the Alexandria database"}, "values": {"neel_temperature_K": 92, "mean_field_temperature_K": 120, "curie_weiss_temperature_K": -89, "model_keeps_the_order": true, "magnon_bandwidth_meV": 26, "fastest_magnon_speed_km_per_s": 12, "slowest_magnon_speed_km_per_s": 8.3, "mean_spins_with_what_they_induce_μB": {"Ir": 2.75}, "chief_couplings": [{"pair": "Ir–Ir", "distance_Å": 3.61, "neighbours": 2, "spins": "opposed", "J_meV": -2.78}, {"pair": "Ir–Ir", "distance_Å": 5.74, "neighbours": 2, "spins": "opposed", "J_meV": -7.43}, {"pair": "Ir–Ir", "distance_Å": 5.74, "neighbours": 2, "spins": "opposed", "J_meV": -2.73}, {"pair": "Ir–Ir", "distance_Å": 6.11, "neighbours": 4, "spins": "parallel", "J_meV": -0.15}, {"pair": "Ir–Ir", "distance_Å": 6.28, "neighbours": 2, "spins": "opposed", "J_meV": -0.19}, {"pair": "Ir–Ir", "distance_Å": 6.6, "neighbours": 2, "spins": "parallel", "J_meV": 0.3}, {"pair": "Ir–Ir", "distance_Å": 7.23, "neighbours": 2, "spins": "parallel", "J_meV": 1.69}, {"pair": "Ir–Ir", "distance_Å": 10.84, "neighbours": 2, "spins": "opposed", "J_meV": -0.96}]}, "ground_state": {"method": "r²SCAN", "program": "dft", "energy_above_hull_meV_per_atom": 29, "magnetic_order": "antiferromagnetic"}, "notes_on_the_results": {"notes": ["With all its spins parallel, the crystal lies 61 meV per spin above this order in r²SCAN, which is far more than in the model. So its spins don't follow the model, and none of these values can be relied on.", "In this calculation it is an insulator, with a gap of 0.47 eV. That is judged on a k-mesh, between whose points so narrow a gap may close. The moments on O2 (0.22 μB) and O3 (0.22 μB) count as induced, and not as spins. Induced moments are by Hirshfeld's partitioning.", "All of one atom's couplings add up to: Ir +31.1 meV. In such a sum each counts as positive where it favours this order. The model fades them out between 7 and 14 Å, and each sum is of the faded ones, though the chief couplings are given whole. In the model, parallel spins lie 27 meV per spin above this order, with the structure held.", "In the model this order is stable against every small turn, so no spiral, canting or other order lies lower.", "The response is on a k-mesh of 90 points, with a smearing of 0.05 eV.", "Moments on 4d and 5d elements, here Ir, often shrink when they're turned far, which this model leaves out.", "The remaining notes are on the crystal's structure and ground state.", "The ground state's band edges weren't searched for again with spin–orbit coupling, so its gap with that may be too wide.", "Without a U, the gap in r²SCAN of a compound with moments on an open d shell can be several times too narrow."]}, "run_times": {"this_property": ["r²SCAN single point (32 atoms, 40 k-points, spin-polarised, light settings): 11 s on 16 vCPUs (AMD EPYC).", "r²SCAN single point with exchange couplings (32 atoms, 90 k-points, spin-polarised): 6.5 min on 16 vCPUs (Intel Xeon).", "UppASD, classical Heisenberg Monte Carlo temperature scan with the model's ground state and spin waves (4 spins and 204 couplings per cell, supercells of some thousands of spins): 2.0 min on 2 vCPUs (AMD EPYC).", "Together these used 1.9 vCPU-hours."]}}